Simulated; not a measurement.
{"formula": "C11H14Cl3NO3", "space_group": "P2_1", "property": "refractive index and optical absorption", "method": {"name": "r²SCAN+rVV10 by independent particles, moved to HSE06's gap, without excitons, local fields, phonons or spin–orbit coupling", "program": "dft", "known_error": "In our tests on three crystals of molecules or rare-gas atoms the refractive index was 6 to 9% too high, partly because their relaxed cells are denser than the measured ones."}, "notes": ["Local fields, which are strong in a molecule or a molecular ion, would lower the index most along its bonds, and can halve the birefringence, though they hardly changed a carbonate's.", "The onsets rest on HSE06's gap, which is too narrow in such crystals, and leave out excitons, which lower a real edge and so take back much of that error, or reverse it. In our two tests, that gap lay 0.3 and 0.4 eV above the measured edge of absorption.", "Coordinates of k are in the reciprocal axes of the conventional cell.", "The remaining notes are on the crystal's structure and ground state.", "In a crystal of molecules, the gap in r²SCAN+rVV10 was typically 35 to 45% narrower than by G₀W₀ in our tests."], "structure": {"cell": {"a": 8.826, "b": 6.64, "c": 12.205, "beta": 101.98}, "sites": [["C", "2a", 0.0253, 0, 0.3497], ["C", "2a", 0.0515, 0.8131, 0.3048], ["C", "2a", 0.0554, 0.2372, 0.8], ["C", "2a", 0.1246, 0.0729, 0.4453], ["C", "2a", 0.1326, 0.0369, 0.7863], ["C", "2a", 0.1802, 0.7004, 0.3566], ["C", "2a", 0.2539, 0.961, 0.4951], ["C", "2a", 0.2489, 0.2101, 0.1417], ["C", "2a", 0.282, 0.7755, 0.4501], ["C", "2a", 0.3697, 0.1344, 0.2446], ["C", "2a", 0.4963, 0, 0.2117], ["H", "2a", 0.0431, 0.1825, 0.9679], ["H", "2a", 0.0741, 0.5885, 0.6902], ["H", "2a", 0.0458, 0.9192, 0.761], ["H", "2a", 0.0937, 0.8468, 0.1006], ["H", "2a", 0.1012, 0.2178, 0.4796], ["H", "2a", 0.1108, 0.597, 0.1232], ["H", "2a", 0.1437, 0.3514, 0.8292], ["H", "2a", 0.2035, 0.5548, 0.323], ["H", "2a", 0.202, 0.0483, 0.7225], ["H", "2a", 0.2085, -0.0077, 0.865], ["H", "2a", 0.3343, 1.0173, 0.5681], ["H", "2a", 0.3108, 0.0394, 0.2959], ["H", "2a", 0.384, 0.6906, 0.4881], ["H", "2a", 0.4123, 0.4131, 0.2563], ["O", "2a", 0.1604, 0.0844, 0.0837], ["O", "2a", 0.2474, 0.396, 0.1263], ["O", "2a", 0.4389, 0.2986, 0.3067], ["N", "2a", 0.033, 0.7152, 0.1081], ["Cl", "2a", 0.3637, 0.4399, 0.6642], ["Cl", "2a", 0.4204, 0.7683, 0.1517], ["Cl", "2a", 0.4109, 0.63, 0.884]], "relaxed_in": "r²SCAN+rVV10", "starting_structure": "a measured one from the Crystallography Open Database"}, "values": {"refractive_index_at_long_wavelengths": 1.65, "electronic_permittivity": 2.73, "refractive_index_at_589_nm": 1.68, "refractive_index_at_589_nm_by_polarisation": {"at 36° from a": 1.57, "along b": 1.72, "at 48° from c": 1.74}, "birefringence_at_long_wavelengths": 0.15, "birefringence_at_589_nm": 0.164, "abbe_number": 38, "onset_of_direct_absorption_at_1_per_μm_eV": 5.49, "onset_above_band_gap_eV": 0.09, "onset_of_direct_absorption_at_10_per_μm_eV": 6.01, "direct_absorption_at_589_nm_per_μm": 0, "efficiency_of_an_ideal_solar_cell_0.5_μm_thick_by_direct_absorption_percent": 0.0}, "ground_state": {"method": "r²SCAN+rVV10", "program": "dft", "energy_above_hull_meV_per_atom": 234, "magnetic_order": "none"}, "notes_on_the_results": {"notes": ["Every transition is moved up by 1.00 eV, which makes the least direct gap 5.40 eV, as in HSE06. That is also its band gap.", "The transition across r²SCAN+rVV10's least direct gap, at the zone-boundary point k = (0.5, 0, −0.5), is weak: its Kane energy 2|p|²/m is 0.09 eV, as a mean over polarisations. The first transition at that point whose mean Kane energy is 1 eV or more lies 0.77 eV higher.", "Some polarisation reaches 1 per μm at 5.43 eV, and at 5.56 eV all of them do, a spread of 0.13 eV. The first polarisation lies along b and the last at 27° from c, 90° apart.", "Up to 12 eV, the mean ε₂, smoothed by 0.1 eV, has 6 peaks, of which the lowest in energy and the most prominent are 5.1 at 6.3 eV, 1.2 at 7.6 eV, 1.3 at 8.2 eV and 3.0 at 11.2 eV.", "The remaining notes are on the crystal's structure and ground state.", "Its volume ends 6% smaller than in the measured structure from which it began. The calculation leaves out thermal and zero-point expansion."]}, "run_times": {"this_property": ["HSE06 single point with band energies (64 atoms, 8 k-points, bands at 4 k-points): 61 s on 16 vCPUs (Intel Xeon).", "r²SCAN+rVV10 single point with independent-particle optics (64 atoms, 36 k-points, 18-point k-mesh for the optics, 265 bands, k·p interpolation between the k-points): 1.9 min on 16 vCPUs (Intel Xeon).", "r²SCAN+rVV10 single point with independent-particle optics (64 atoms, 36 k-points, 1 k-point for the optics, 100 empty bands): 44 s on 16 vCPUs (Intel Xeon).", "Together these used 58 vCPU-minutes."]}}